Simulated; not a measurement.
{"formula": "CsGdZnTe3", "space_group": "Cmcm", "property": "relaxed structure and ground state", "method": {"name": "BLYP", "program": "dft", "in_general": "The crystal is relaxed with density functional theory in a plane-wave PAW code, using BLYP, a GGA functional, with spin. DFT starts from a learned potential's guess (PET-MAD or PET-OMat) where that lies near the starting structure, and from the starting structure too where the guess goes far. A few collinear magnetic orders are tried wherever a moment survives, and the relaxation keeps the starting symmetry unless such an order lowers it. All this is at 0 K, for perfectly ordered crystals, without zero-point energy, spin–orbit coupling, a Hubbard U or long-range dispersion forces.", "caveats": ["Spin–orbit coupling, which is left out, may narrow this gap. In our tests on 257 tellurides, pooled over methods from PBE and r²SCAN to hybrids and G₀W₀, it took 0.2 eV off the gap in the median, and up to 0.6."]}, "structure": {"cell": {"a": 4.605, "b": 17.799, "c": 12.174}, "sites": [["Cs", "4c", 0, 0.2535, 0.25], ["Gd", "4a", 0, 0, 0], ["Zn", "4c", 0, 0.5359, 0.25], ["Te", "4c", 0, 0.942, 0.25], ["Te", "8f", 0, 0.3843, 0.5624]], "relaxed_in": "BLYP", "starting_structure": "a measured one from the Crystallography Open Database", "before_relaxation": {"space_group": "Cmcm", "cell": {"a": 4.416, "b": 16.715, "c": 11.699}, "sites": [["Cs", "4c", 0, 0.2562, 0.25], ["Gd", "4a", 0, 0, 0], ["Zn", "4c", 0, 0.54, 0.25], ["Te", "4c", 0, 0.9411, 0.25], ["Te", "8f", 0, 0.3762, 0.5584]]}}, "values": {"volume_Å3_per_atom": 41.57, "density_g_per_cm3": 4.92, "formation_energy_eV_per_atom": -1.204, "band_gap_eV": 0.82, "least_direct_gap_eV": 0.82, "magnetic_order": "antiferromagnetic", "net_spin_moment_μB_per_formula_unit": 0.0, "largest_atomic_spin_moment_μB": 6.88}, "measured": ["Measured at 153 K: a = 4.416 Å, b = 16.715 Å and c = 11.699 Å (Yao et al., Inorganic Chemistry, 2004; COD 4312032). The relaxed volume is 15.6% larger. In the measured cell, the relaxed fractional coordinates put every atom within 0.15 Å of its measured place."], "notes_on_the_results": {"notes": ["Relaxed CsGdZnTe₃: space group Cmcm, 12 atoms in the primitive cell, 41.57 Å³ per atom, 4.92 g/cm³", "Neighbours: Cs has 8 Te (6 at 4.07 and 2 at 4.46 Å). Gd has 6 Te (4 at 3.18 and 2 at 3.21 Å) [GdTe₆ octahedron]. Zn has 4 Te (2 at 2.69 and 2 at 2.84 Å) [ZnTe₄ tetrahedron, angles 108 to 116°]. Te1 has 2 Zn at 2.84 Å (108° apart), 2 Gd at 3.21 Å and 2 Cs at 4.07 Å. Te2 has 1 Zn at 2.69 Å, 2 Gd at 3.18 Å and 3 Cs (2 at 4.07 and 1 at 4.46 Å). The shortest Gd–Zn distance is 3.87 Å.", "Formation energy: −1.204 eV per atom, from bcc Cs (space group Im-3m), hcp Gd (space group P6_3/mmc, antiferromagnetic in BLYP, unlike the real metal), hcp Zn (space group P6_3/mmc) and trigonal Te (space group P3_121).", "Magnetism: antiferromagnetic, with no net moment. Spins are opposed in all of the Gd–Gd pairs at 4.60 Å and in all at 6.09 Å. The spins form alternating (112) layers, 3.6 Å apart. The pairs that Te bridges at over 140° are Gd–Te–Gd at 6.09 Å (143°), all opposed. The moments within atomic spheres, whose radii are about 0.4 of each atom's shortest bond and so grow with it, are Gd ±6.88 μB.", "This is the lowest state found from nine collinear starts. On the structure relaxed from parallel spins, rougher runs with fewer k-points give the states these energies in meV per Gd, by the share of Gd–Gd pairs that are opposed: this order (all at 4.60 Å, all at 6.09 Å and half at 9.19 Å), −6.6; all at 4.60 Å, half at 6.09 Å and half at 9.19 Å, −5.3; all at 4.60 Å, none at 6.09 Å and half at 9.19 Å, −4.7; none at 4.60 Å, all at 6.09 Å and all at 9.19 Å, −2.3; parallel, 0. With the full k-points, and relaxed only where that promised a gain, this state lies 5.6 meV per Gd below parallel spins. This order promised next to none, so its structure is the one to which the parallel start relaxed. The list leaves out further states, from −2.3 up.", "Band gap (BLYP): 0.82 eV, direct. That is in the zone of the magnetic cell, which is twice as large as the crystal's primitive cell and folds its bands. Spin–orbit coupling, which is left out, may narrow this gap. In our tests on 257 tellurides, pooled over methods from PBE and r²SCAN to hybrids and G₀W₀, it took 0.2 eV off the gap in the median, and up to 0.6."]}, "run_times": {"this_calculation": ["BLYP single point, 12 runs (spin-polarised): from 25 s (12 atoms, 48 k-points, light settings) to 71 s (12 atoms, 96 k-points) on 4 vCPUs (Intel Xeon), summing to 8.7 min.", "BLYP single point (24 atoms, 24 k-points, spin-polarised, light settings): 10 s on 16 vCPUs (AMD EPYC).", "BLYP relaxation, 3 runs (spin-polarised): from 17 s (12 atoms, 40 k-points, 8 steps) to 55 s (24 atoms, 48 k-points, 2 steps) on 16 vCPUs (AMD EPYC), summing to 91 s.", "BLYP single point with band energies, 2 runs (24 atoms, 48 k-points, spin-polarised): 41 s (bands at 28 k-points) and 65 s (bands at 80 k-points) on 16 vCPUs (AMD EPYC).", "Together these used 90 vCPU-minutes."]}}